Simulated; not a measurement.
{"formula": "SrCaMnF6", "space_group": "P312", "property": "band gap", "method": {"name": "HSE06, without phonons or spin–orbit coupling", "program": "dft"}, "notes": ["The least direct gap is taken within one spin.", "HSE06's band edges were sought on its k-mesh, at points where the ground state's bands lie at or near their edges, and where its own levels pointed to a narrower gap. So a place that symmetry doesn't fix is usually taken from those bands, and is only rough.", "Excitations within a partly filled d shell can absorb light far below this gap.", "Coordinates of k are in the reciprocal axes of the conventional cell.", "The remaining notes are on the crystal's structure and ground state.", "r²SCAN+U can choose the wrong magnetic order, or give one to a crystal that really has none."], "caution": "The crystal's structure or ground state is in some doubt; see the notes after the results.", "values": {"band_gap_eV": 5.36, "gap_type": "indirect", "valence_top_at": "near k = (0.66, −0.33, 0.16)", "conduction_bottom_at": "Γ", "least_direct_gap_eV": 5.48, "least_direct_gap_at": "Γ", "sizes_of_the_largest_moments_within_atomic_spheres_μB": {"Mn": 4.3}}, "structure": {"cell": {"a": 5.825, "c": 4.772}, "sites": [["Sr", "1a", 0, 0, 0], ["Ca", "1d", "1/3", "2/3", 0.5], ["Mn", "1e", "2/3", "1/3", 0], ["F", "6l", 0.3672, 0.0116, 0.7609]], "relaxed_in": "r²SCAN+U (U = 1.7 eV on Mn)", "starting_structure": "a calculated one from the Alexandria database"}, "ground_state": {"method": "r²SCAN+U", "program": "dft", "energy_above_hull_meV_per_atom": 119, "band_gap_eV": 4.21, "magnetic_order": "ferromagnetic", "kind_of_order_is_decided_in_this_method": false}, "notes_on_the_results": {"notes": ["Both edges belong to the majority spin.", "The remaining notes are on the crystal's structure and ground state.", "The magnetic order is undecided, since the lowest states are too close to rank with confidence.", "The gap depends on the order: in r²SCAN+U and on the same k-points, another state, with opposed spins and no net moment, has a gap that is 0.24 eV wider."], "on_the_method": {"known_error": "We have no test on such salts of divalent manganese, and in our tests on ten ionic halides without moments, to which it gave 4 to 6 eV, HSE06 was 1.1 to 2.6 eV narrower than the measured band gap."}}, "run_times": {"this_property": ["HSE06 single point with band energies (9 atoms, 4×4×4 k-mesh, bands at 2 k-points, spin-polarised): 52 s on 16 vCPUs (AMD EPYC)."]}}